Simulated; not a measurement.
{"material": "amorphous SiO₂/largely crystalline HfO₂ with an oxide layer of Be, at 3.6×10¹⁴ cations/cm²", "family": "thinner and thicker dipole layers between amorphous silica and largely crystalline hafnia", "design": {"dopant": "Be", "codopant": null, "share": 50, "cations": 4}, "added_cations_1e14_per_cm2": {"Be": 3.63}, "method": "Learned potentials made this structure. NEP89 quenched the two films, and PET-MAD relaxed them, and then, with every mass set to 25 u, melted the middle of the stack at 5000 K, held it at 3200 K for 4.5 ps, cooled it to 1400 K in 9 ps and then to 100 K, and relaxed it. r²SCAN at 500 eV (PAW, Γ point, dipole correction) then relaxed it for up to 12 steps, towards 0.12 eV/Å. Atoms tagged 0 stayed where the potentials put them, and those tagged 2 moved as one body. The undoped stacks' and crystalline oxides' values were calculated beforehand in the DFT code, with the same PAW files. A threshold shift is the vacuum step of a blank, which is the same stack with a layer of HfO₂, less this stack's. The blank's layer has as many cations as this one. What HSE06 adds to the blank is taken from a blank with eight. No cell was tested for whether bonds still join the silica to the hafnia.", "check_against_measurements": "At this dose the method failed its check. With La, Al and Y, mean shifts from the blank were 0.165 V off, where predicting no shift gives 0.166, though the three came out in the measured order. From the stack with no layer, which wasn't the check's zero, they were 0.05 V off. The measured values were interpolated or scaled from other doses, and the other elements and quantities are unchecked at this one. No measured shift was compared for Be.", "limits": "There is no silicon channel, gate metal or fixed charge, and the layer was put at the interface by hand. The potentials have no explicit long-range electrostatics. PET-MAD's energies favour large dipoles more than r²SCAN's do, so it probably exaggerates differences between layers. The slab's free faces can set its gap. The melt's height is fixed by an assumed volume for each oxide, which the added thickness mostly repeats.", "note": "This is one small glass. Its step scatters from glass to glass by 0.6 to 1.2 V, depending on the layer, so only the mean of many is a prediction. A state's shares are as the DFT code divides it among the atoms, and another division would give other shares.", "zero_of_the_shifts": "The blank only adds HfO₂ to HfO₂, which should shift nothing, yet its vacuum step lies 0.21 ± 0.05 V from that of the stack with no layer, for an unknown cause. So the zero of these shifts is unsure by about that much, and those from the blank were mostly more negative than the measured ones.", "threshold_shift_of_all_cells_V": {"mean": 0.007, "standard_error": 0.064, "cells": 128, "mean_from_the_stack_with_no_layer": 0.22}, "r2SCAN": {"vacuum_step_hafnia_less_silica_eV": -0.856, "slab_gap_eV": 4.311, "highest_filled_state_shares": {"O": 0.96, "Si": 0.0, "Hf": 0.04, "Be": 0.0}, "lowest_empty_state_shares": {"O": 0.42, "Si": 0.01, "Hf": 0.55, "Be": 0.01}, "threshold_shift_V": 0.178, "largest_force_left_eV_per_angstrom": 0.03, "dopants": {"Be": {"effective_coordination_number": 3.48, "oxygen_bond_angstrom": 1.608, "share_of_its_oxygens_on_Si": 0.43, "share_of_its_oxygens_on_Hf": 0.64}}, "Si_O_Si_bridges": 44, "oxygens_on_one_Si": 8, "O_O_bonds": 0}, "structure_from_the_learned_potentials": {"cell_angstrom": [10.5, 10.5, 27.0], "elements": "O Si O Si O O O O O O Si O Si O O O O Si O Si O O O Si O O Si O O O O Si Si Si O O Si O Si O O O O O O O Si Si Si O Si O Si Si O Si O O O O Si O Si Si O O O O O O Si O O Hf O O O O O O O Hf O O Hf O O Hf Hf Hf Hf O O O O O Hf O O O O O Hf O Hf Hf Hf O Hf O Hf Hf O O O Hf O Hf Hf O O O O Hf O O O O O O Hf O O Hf O O Hf O O Hf Hf O O O O O O Be O Be Be Be", "tags": "10001100010110110101101110011001111100011100111000100111100001000000010011211212221112221112221121211221212112211211211221221222211222112112221111111111", "positions_angstrom": [[1.109, 2.898, 10.49], [8.499, 0.38, 6.444], [6.005, 5.307, 8.037], [9.253, 5.872, 6.98], [5.426, 2.555, 11.697], [6.97, 3.654, 9.942], [2.183, 1.842, 8.225], [8.112, 10.235, 7.888], [0.698, 2.908, 6.305], [6.392, 8.861, 9.255], [9.8, 2.844, 7.152], [10.353, 6.538, 10.703], [0.976, 1.737, 9.332], [5.594, 0.103, 7.418], [1.644, 3.317, 13.182], [9.413, 10.186, 11.924], [1.512, 9.627, 7.894], [6.422, 7.743, 10.433], [10.091, 1.973, 8.488], [9.276, 7.316, 9.777], [4.391, 4.34, 9.801], [7.318, 10.379, 5.432], [6.312, 0.774, 9.912], [4.081, 5.584, 10.852], [2.672, 10.132, 15.91], [7.854, 5.862, 6.147], [1.434, 7.113, 6.13], [3.627, 8.493, 12.285], [2.938, 8.765, 9.768], [1.994, 0.681, 5.865], [9.397, 4.352, 7.518], [2.561, 8.031, 11.155], [0.042, 9.679, 10.918], [0.579, 3.136, 11.984], [1.358, 6.264, 13.029], [6.323, 8.392, 11.914], [5.011, 2.874, 6.23], [5.503, 6.865, 5.929], [4.252, 7.87, 5.937], [7.852, 7.02, 10.45], [2.692, 6.471, 10.674], [0.858, 0.404, 10.221], [9.069, 6.907, 8.243], [4.816, 9.271, 5.221], [9.791, 8.84, 9.754], [5.241, 6.654, 10.419], [6.866, 3.339, 11.542], [2.5, 8.381, 8.286], [2.096, 2.129, 6.621], [8.59, 2.023, 6.422], [5.101, 8.967, 12.77], [5.71, 4.23, 5.648], [5.738, 3.947, 8.913], [10.485, 6.072, 12.247], [7.368, 4.447, 12.498], [6.075, 1.079, 11.486], [10.097, 4.45, 12.043], [1.685, 7.072, 7.75], [0.053, 6.23, 6.012], [9.991, 10.393, 6.138], [1.025, 9.971, 6.364], [5.33, 0.08, 12.488], [6.66, 10.376, 8.6], [6.28, 5.552, 6.436], [3.852, 8.416, 7.404], [5.303, 1.534, 5.348], [3.381, 3.003, 6.195], [5.571, 2.79, 7.774], [1.128, 8.597, 5.535], [10.157, 2.006, 12.736], [5.718, 0.02, 5.795], [2.946, 6.941, 5.444], [1.69, 2.425, 17.424], [1.814, 8.421, 15.499], [6.527, 9.172, 19.959], [7.615, 1.742, 11.883], [1.174, 0.031, 18.144], [6.525, 3.925, 19.96], [4.624, 7.69, 17.2], [8.278, 3.599, 21.771], [8.277, 8.85, 21.772], [4.775, 5.039, 20.254], [10.408, 8.529, 15.009], [9.014, 3.865, 14.462], [10.31, 1.471, 17.724], [10.026, 9.173, 19.955], [1.284, 1.156, 21.719], [8.276, 10.288, 20.246], [10.116, 6.718, 17.713], [8.296, 4.573, 16.331], [0.098, 2.758, 14.806], [10.029, 1.198, 19.764], [4.778, 1.156, 21.718], [3.023, 3.926, 19.961], [9.583, 6.125, 15.878], [4.757, 10.426, 18.182], [4.778, 10.287, 20.246], [4.628, 2.071, 16.962], [1.274, 3.597, 21.779], [1.417, 4.112, 15.475], [4.224, 4.121, 14.94], [6.526, 6.449, 19.769], [3.026, 7.703, 21.35], [8.42, 0.509, 17.888], [3.026, 2.45, 21.346], [2.722, 4.992, 14.005], [10.027, 2.452, 21.347], [6.537, 5.658, 16.015], [5.236, 3.982, 16.521], [1.272, 8.85, 21.773], [1.276, 5.037, 20.253], [8.826, 9.581, 16.105], [7.029, 2.93, 16.764], [3.029, 1.203, 19.758], [9.968, 3.307, 16.835], [3.124, 6.514, 17.605], [4.772, 3.597, 21.774], [6.096, 7.842, 15.863], [3.008, 0.832, 17.497], [10.029, 3.922, 19.96], [8.269, 1.16, 21.716], [2.798, 6.609, 15.43], [1.282, 6.409, 21.722], [1.275, 10.289, 20.245], [1.448, 7.788, 17.342], [3.031, 6.453, 19.766], [3.025, 9.177, 19.964], [10.026, 6.448, 19.769], [8.278, 6.408, 21.724], [8.577, 5.314, 18.138], [6.367, 0.99, 17.555], [6.524, 1.199, 19.76], [4.778, 8.846, 21.772], [6.527, 7.7, 21.351], [7.966, 8.044, 15.059], [9.102, 8.393, 17.572], [10.027, 7.705, 21.348], [4.39, 4.972, 18.001], [6.737, 9.876, 16.322], [6.524, 2.451, 21.344], [8.278, 5.038, 20.251], [4.776, 6.406, 21.728], [1.147, 8.694, 11.645], [1.287, 5.215, 18.011], [3.973, 5.13, 12.388], [9.237, 6.373, 13.263], [5.145, 8.495, 14.301], [9.034, 1.089, 12.195], [10.039, 0.897, 15.723], [1.163, 3.914, 17.04], [8.686, 4.789, 13.181], [9.302, 7.212, 14.68]]}, "structure_after_r2SCAN": {"cell_angstrom": [10.5, 10.5, 27.0], "elements": "O Si O Si O O O O O O Si O Si O O O O Si O Si O O O Si O O Si O O O O Si Si Si O O Si O Si O O O O O O O Si Si Si O Si O Si Si O Si O O O O Si O Si Si O O O O O O Si O O Hf O O O O O O O Hf O O Hf O O Hf Hf Hf Hf O O O O O Hf O O O O O Hf O Hf Hf Hf O Hf O Hf Hf O O O Hf O Hf Hf O O O O Hf O O O O O O Hf O O Hf O O Hf O O Hf Hf O O O O O O Be O Be Be Be", "tags": "10001100010110110101101110011001111100011100111000100111100001000000010011211212221112221112221121211221212112211211211221221222211222112112221111111111", "positions_angstrom": [[1.188, 2.933, 10.409], [8.499, 0.38, 6.444], [6.005, 5.307, 8.037], [9.253, 5.872, 6.98], [5.52, 2.592, 11.733], [6.989, 3.676, 9.927], [2.183, 1.842, 8.225], [8.112, 10.235, 7.888], [0.698, 2.908, 6.305], [6.43, 8.855, 9.223], [9.8, 2.844, 7.152], [10.468, 6.545, 10.627], [0.985, 1.738, 9.318], [5.594, 0.103, 7.418], [1.824, 3.331, 13.07], [9.467, 10.197, 11.94], [1.512, 9.627, 7.894], [6.492, 7.741, 10.394], [10.091, 1.973, 8.488], [9.342, 7.323, 9.765], [4.391, 4.329, 9.773], [7.318, 10.379, 5.432], [6.315, 0.781, 9.905], [4.167, 5.612, 10.791], [3.046, 10.173, 15.785], [7.854, 5.862, 6.147], [1.434, 7.113, 6.13], [3.681, 8.514, 12.298], [2.951, 8.781, 9.764], [1.994, 0.681, 5.865], [9.397, 4.352, 7.518], [2.615, 8.034, 11.16], [0.086, 9.684, 10.925], [0.716, 3.159, 11.916], [1.554, 6.274, 12.925], [6.358, 8.402, 11.859], [5.011, 2.874, 6.23], [5.503, 6.865, 5.929], [4.252, 7.87, 5.937], [7.932, 7.042, 10.469], [2.782, 6.491, 10.623], [0.879, 0.424, 10.229], [9.069, 6.907, 8.243], [4.816, 9.271, 5.221], [9.839, 8.854, 9.751], [5.327, 6.649, 10.316], [6.964, 3.361, 11.532], [2.5, 8.381, 8.286], [2.096, 2.129, 6.621], [8.59, 2.023, 6.422], [5.175, 8.991, 12.745], [5.71, 4.23, 5.648], [5.738, 3.947, 8.913], [10.661, 6.091, 12.173], [7.547, 4.444, 12.471], [6.138, 1.109, 11.481], [10.25, 4.478, 11.976], [1.685, 7.072, 7.75], [0.053, 6.23, 6.012], [9.991, 10.393, 6.138], [1.025, 9.971, 6.364], [5.392, 0.104, 12.474], [6.66, 10.376, 8.6], [6.28, 5.552, 6.436], [3.852, 8.416, 7.404], [5.303, 1.534, 5.348], [3.381, 3.003, 6.195], [5.571, 2.79, 7.774], [1.128, 8.597, 5.535], [10.285, 2.033, 12.652], [5.718, 0.02, 5.795], [2.946, 6.941, 5.444], [2.068, 2.46, 17.286], [2.17, 8.472, 15.386], [6.948, 9.218, 19.831], [7.705, 1.752, 11.832], [1.585, 0.07, 18.023], [6.946, 3.971, 19.832], [4.995, 7.72, 17.107], [8.698, 3.645, 21.643], [8.698, 8.896, 21.644], [5.196, 5.085, 20.126], [10.759, 8.559, 14.918], [9.273, 3.894, 14.388], [10.711, 1.492, 17.612], [10.447, 9.219, 19.827], [1.704, 1.203, 21.59], [8.696, 10.334, 20.117], [10.51, 6.768, 17.592], [8.629, 4.628, 16.258], [0.36, 2.775, 14.713], [10.45, 1.244, 19.636], [5.198, 1.203, 21.59], [3.444, 3.972, 19.833], [9.938, 6.162, 15.776], [5.158, 10.481, 18.055], [5.198, 10.333, 20.118], [5.011, 2.099, 16.798], [1.695, 3.643, 21.651], [1.691, 4.141, 15.363], [4.484, 4.158, 14.829], [6.947, 6.495, 19.641], [3.446, 7.749, 21.222], [8.811, 0.527, 17.77], [3.446, 2.496, 21.218], [2.951, 5.026, 13.951], [10.447, 2.498, 21.218], [6.885, 5.692, 15.891], [5.578, 4.013, 16.359], [1.693, 8.896, 21.645], [1.697, 5.083, 20.125], [9.179, 9.613, 16.008], [7.388, 2.976, 16.651], [3.45, 1.249, 19.63], [10.31, 3.324, 16.74], [3.5, 6.538, 17.49], [5.193, 3.643, 21.646], [6.427, 7.904, 15.748], [3.414, 0.876, 17.364], [10.45, 3.968, 19.832], [8.69, 1.206, 21.588], [3.114, 6.641, 15.311], [1.703, 6.455, 21.594], [1.696, 10.335, 20.117], [1.834, 7.837, 17.235], [3.452, 6.499, 19.638], [3.446, 9.223, 19.836], [10.447, 6.495, 19.641], [8.699, 6.455, 21.596], [8.975, 5.363, 18.04], [6.759, 1.049, 17.431], [6.945, 1.245, 19.632], [5.198, 8.892, 21.644], [6.948, 7.747, 21.222], [8.298, 8.081, 14.965], [9.466, 8.421, 17.471], [10.447, 7.751, 21.22], [4.777, 4.999, 17.854], [7.09, 9.927, 16.191], [6.945, 2.498, 21.216], [8.699, 5.085, 20.123], [5.197, 6.452, 21.6], [1.198, 8.703, 11.641], [1.678, 5.24, 17.878], [4.172, 5.192, 12.325], [9.437, 6.4, 13.199], [5.318, 8.529, 14.269], [9.135, 1.123, 12.164], [10.388, 0.916, 15.606], [1.501, 3.934, 16.926], [8.891, 4.796, 13.121], [9.618, 7.242, 14.603]]}, "run_times": ["melt and quench of 2 cells with the learned potential PET-MAD, 64 runs (152 atoms): 2,042 to 4,110 s each on 4 vCPUs (AMD EPYC, Intel Xeon).", "r²SCAN relaxation, 128 runs (152 atoms): 95 to 919 s each on 16 vCPUs (AMD EPYC, Intel Xeon).", "HSE06 single point, 4 runs (152 atoms): 384 to 696 s each on 16 vCPUs (AMD EPYC, Intel Xeon)."]}